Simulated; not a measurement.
{"property": "capture of carriers at a defect's level", "host": "α-Al₂O₃", "formula": "Al2O3", "space_group": "R-3c", "defect": "Pt on a site of Al", "symbol": "Pt_Al", "level": "(0/-1)", "series": ["Capture at the levels of Pt_Al in α-Al₂O₃", "Capture at the (0/-1) level of Pt_Al in α-Al₂O₃, alone and with a neighbouring defect", "Capture at the (0/-1) level of defects on a site of Al in α-Al₂O₃", "Capture at the (0/-1) level of Pt on a cation's site, in several hosts"], "method": "Every value is calculated by DFT, and not measured, in our plane-wave PAW DFT code. Each is under its method's name: the screened hybrid HSE06; DD-r²SCAN, which is r²SCAN with a share of 1/ε∞ = 0.322 of unscreened exact exchange; the middle-range hybrid HISS; or plain r²SCAN, whose gap is too narrow. The cell has 190 sites, on r²SCAN's lattice, with one mean-value k-point and smooth cutoffs centred on 510 eV (HSE06 and HISS) and 570 eV (DD-r²SCAN and r²SCAN). Each charge's start came from a search of many sites, shapes and spins in r²SCAN and HSE06. HSE06 relaxed those starts. To find two states that a downhill path joins, one charge's structure is then given the other charge and relaxed. Each method relaxed both states at those spins, and followed each along the line through the minima, with closed shells kept unpolarised. Lower electronic states were searched for at both minima's structures, and not at the other points. The points take a looser SCF tolerance than the default, which moved a test's energy by under 0.2 meV. Where the carrier leaves its orbital on the defect, the difference of the two curves is extended as a straight line. Levels have Kumagai and Oba's correction (Phys. Rev. B 89, 195205), and count from that method's own band edges. The ions beyond the cell are added, as a second vibration that a point charge displaces, to the relaxation energies, Huang–Rhys factors, light, barriers and cross-sections. Cross-sections follow Alkauskas, Yan and Van de Walle (Phys. Rev. B 90, 075202), on each method's anharmonic curves. All take HSE06's electron–phonon coupling with the bands within 26 meV of the edge, uncorrected for the cell's charge, and a point charge's Sommerfeld factor at HSE06's harmonic mean mass. That analysis is by our own code. There is no spin–orbit coupling, dispersion term, vibrational entropy or narrowing of the gap by vibrations.", "lab_check": {"result": "This kind missed most of the marks that were set before it was compared with measurements. Only its levels passed. The figures are HSE06's, mostly for Si, Ge and GaN, and no gate oxide or silicon nitride was checked.", "levels": "Passed in HSE06 and DD-r²SCAN, and missed in the other two. 55 of 57 were found, and missed by 0.13 eV on average (10% of the gap), and by up to 0.67. DD-r²SCAN's missed by 0.13, HISS's by 0.18 and r²SCAN's by 0.28. Differences within a host missed by 0.14 eV, which is 90% of their mean size, though those over 0.2 eV had the right sign in 93% of pairs. The only three in oxides (Ga₂O₃ and ZnO) were all about 0.4 eV too shallow (34 to 71% of their depth). HSE06's gaps of GaN and AlN are 8% too narrow, and the other hybrids' 5 to 16% too wide. Oxides' gaps may be further off.", "relaxation_energies": "Missed. 20 were too large by 0.17 eV on average (53% of the measured mean), as an offset and not a factor, and the other hybrids' were larger still. In GaN about 0.07 eV of that comes from how the measured ones are defined. Changes within a host were good to 28%, and those over 0.1 eV had the right sign in 96% of pairs. Ten phonon energies were 37% too low, largely as they leave out the ions beyond the cell.", "light": "Missed. All 16 energies were too low, by 0.45 eV on average (17%; DD-r²SCAN's missed by 12% and HISS's by 11%) and by up to 1.3 in ZnO, though changes over 0.2 eV within a host all had the right sign. Ten widths in GaN were within 11% on average, but their order was unreliable.", "cross_sections": "Missed badly. 30 of 44 got a value. The 16 that release under three times their relaxation energy were off by a median factor of 10, and by up to 10⁵. The other 14 were off by a median factor of about 6,000, and by up to 10¹⁰ or more, nearly all too low, as were all 7 at attractive centres.", "barriers": "Missed. The cross-sections' own had a value for only 11, which missed by 0.02 eV on average, or as much as their size. Of the 16 classical barriers on the curves, 8 were under 0.1 eV, and the rest were 0.12 to 2.3 eV. So a high barrier or a small cross-section here doesn't show that the real capture is slow."}, "known_error": "A random sample, of 69 levels of 25 defects, was repeated in HSE06 in a cell about twice as large, at one k-point. In gaps over 2 eV the levels moved by 0.3% of the gap on average, the relaxation energies by 1.5% of their mean and the barriers by 5% of theirs. In narrower gaps those were 1.3%, 7% and 27%, the last mostly in a few cases. Cross-sections typically moved under twofold, but at worst by over 10⁵ (in Ge). By the later, fuller set of those repeats, about one in nine distances between the minima, and one in seven Huang–Rhys factors, moved by 10% or more. Searching 26 crossings in all coordinates changed their barriers by about 20% of their mean, and lowered 5 by over 0.1 eV. In a small cell, VASP's HSE06 repeated 172 sums of the two relaxation energies to 0.3% of their mean in the wider gaps, and to 0.5% in the narrower. In one more it ended in another electronic state, and was 55% higher. A barrier that rests on an extended curve is rough. Searching 47 defects again, with three times the random moves, found a state that was over 0.1 eV lower at 5 of their 154 stable charges (3%), all in oxides.", "definitions": "Q is the mass-weighted distance along the straight line from the higher charge's minimum (x = 0) to the lower's (x = 1). A charge's relaxation energy is its energy at the other's structure above its own minimum. Its phonon energy is from the cell's curvature along Q about that minimum, and its Huang–Rhys factor counts the phonons in its relaxation. A barrier on the curves is the least classical energy at which the two states meet, with the carrier at its band's edge. Tunnelling or a crossing off the line can make a real activation energy far lower, and a repulsive centre's field adds to it. Marcus's is (released − λ)²/4λ, for the mean relaxation energy λ, where the two are within twofold. A capture is inverted if it releases more than the final charge's relaxation energy. Light's energies are vertical ones, between the level and that band's edge. They're given where they lie in the gap and both charges keep the carrier on the defect, and don't show that it glows. A width is at half height, for a Gaussian. It takes one vibration along the line for all those in the cell, and so is narrower than they would give wherever soft and stiff ones both take part. A cross-section is for direct capture by many phonons alone, into one final structure, and is the coefficient over √(3kT/m), with the density-of-states mass. It leaves out capture through excited or hydrogen-like states, other vibrations, Auger capture and light, so a real one can be far larger. The carrier is taken to be in its band, though many oxides trap holes by themselves. A host's atom between the sites, with an empty site beside it, has sometimes just swung aside by about 1 Å, with its bonds whole. A small v is a vacancy.", "band_gap_eV": {"HSE06": 8.11, "DD-r²SCAN": 10.15, "HISS": 9.45, "r²SCAN": 7.15}, "level_above_valence_band_eV": {"HSE06": 4.76, "DD-r²SCAN": 5.54, "HISS": 5.31, "r²SCAN": 4.02}, "distance_between_the_minima_u½Å": {"HSE06": 2.22, "DD-r²SCAN": 2.27, "HISS": 2.27, "r²SCAN": 2.25}, "longest_move_of_an_atom_Å": {"HSE06": 0.15, "DD-r²SCAN": 0.15, "HISS": 0.15, "r²SCAN": 0.14}, "part_of_each_relaxation_energy_from_ions_beyond_the_cell_eV": 0.39, "states": [{"charge": 0, "net_spin_μB": 1, "structure_in_HSE06": "One Pt lies on a 6-fold site of Al, with 6 O at 2.00 to 2.20 Å.", "relaxation_energy_eV": {"HSE06": 1.63, "DD-r²SCAN": 1.74, "HISS": 1.76, "r²SCAN": 1.52}, "phonon_energy_meV": {"HSE06": 49, "DD-r²SCAN": 50, "HISS": 51, "r²SCAN": 47}, "Huang_Rhys_factor": {"HSE06": 29.0, "DD-r²SCAN": 30.0, "HISS": 31.0, "r²SCAN": 28.0}}, {"charge": -1, "net_spin_μB": 2, "structure_in_HSE06": "One Pt lies on a 6-fold site of Al, with 6 O at 2.09 to 2.22 Å and 1 Al at 2.71 Å.", "relaxation_energy_eV": {"HSE06": 1.73, "DD-r²SCAN": 1.85, "HISS": 1.86, "r²SCAN": 1.64}, "phonon_energy_meV": {"HSE06": 45, "DD-r²SCAN": 46, "HISS": 46, "r²SCAN": 43}, "Huang_Rhys_factor": {"HSE06": 33.0, "DD-r²SCAN": 35.0, "HISS": 35.0, "r²SCAN": 32.0}}], "electron_capture": {"reaction": "Pt_Al(0) + e⁻ → Pt_Al(-1)", "centre": "neutral", "energy_released_eV": {"HSE06": 3.35, "DD-r²SCAN": 4.61, "HISS": 4.13, "r²SCAN": 3.13}, "Marcus's_barrier_eV": {"HSE06": 0.42, "DD-r²SCAN": 1.11, "HISS": 0.74, "r²SCAN": 0.38}, "emitted_light_eV": {"HSE06": 1.62, "DD-r²SCAN": 2.76, "HISS": 2.27, "r²SCAN": 1.49}, "its_width_at_0_K_eV": {"HSE06": 0.78, "DD-r²SCAN": 0.81, "HISS": 0.81, "r²SCAN": 0.76}, "absorbed_light_that_frees_the_carrier_eV": {"HSE06": 4.98, "DD-r²SCAN": 6.34, "HISS": 5.89, "r²SCAN": 4.65}, "doubts_on_the_cross_section": "The coupling along the line is very weak, as it is where symmetry forbids it, so other vibrations, or a band just past the edge, may carry the capture. The coupling is that of one of several orbitals of nearly the same energy, so the carrier's own may differ. With the coupling at Pt_Al(0) instead, HSE06 gives 1.9e-23 cm².", "direct_multiphonon_cross_section_at_300_K_cm²": {"HSE06": 2.6e-20, "DD-r²SCAN": "under 1e-24", "HISS": 9e-23, "r²SCAN": 6e-20}, "in_HSE06": {"coupling_eV_per_u½Å": 0.0035, "coupling_taken_at": "Pt_Al(-1)", "Sommerfeld_factor_at_300_K": 1.0, "coefficient_at_300_K_cm³_per_s": 4.9e-13, "cross_section_cm²": {"150 K": 1.4e-20, "450 K": 6.6e-20}, "its_activation_energy_near_300_K_eV": 0.05}}, "hole_capture": {"reaction": "Pt_Al(-1) + h⁺ → Pt_Al(0)", "centre": "attractive", "energy_released_eV": {"HSE06": 4.76, "DD-r²SCAN": 5.54, "HISS": 5.31, "r²SCAN": 4.02}, "barrier_rests_on_an_extended_curve_in": "HSE06, DD-r²SCAN, HISS and r²SCAN", "Marcus's_barrier_eV": {"HSE06": 1.42, "DD-r²SCAN": 1.96, "HISS": 1.69, "r²SCAN": 0.94}, "emitted_light_eV": {"HSE06": 3.13, "DD-r²SCAN": 3.8, "HISS": 3.55, "r²SCAN": 2.5}, "its_width_at_0_K_eV": {"HSE06": 0.71, "DD-r²SCAN": 0.7, "HISS": 0.7, "r²SCAN": 0.65}, "absorbed_light_that_frees_the_carrier_eV": {"HSE06": 6.49, "DD-r²SCAN": 7.39, "HISS": 7.17, "r²SCAN": 5.66}, "doubts_on_the_cross_section": "The coupling along the line is very weak, as it is where symmetry forbids it, so other vibrations, or a band just past the edge, may carry the capture. An attractive centre often captures much faster through its hydrogen-like states.", "direct_multiphonon_cross_section_at_300_K_cm²": {"HSE06": "under 1e-24", "DD-r²SCAN": "under 1e-24", "HISS": "under 1e-24", "r²SCAN": "under 1e-24"}, "in_HSE06": {"coupling_eV_per_u½Å": 0.0026, "coupling_taken_at": "Pt_Al(0)", "Sommerfeld_factor_at_300_K": 15.0}}, "agreement_between_methods": {"the_level_lies": {"in the gap's upper half": "HSE06, DD-r²SCAN, HISS and r²SCAN"}, "the_lower_barrier_on_the_curves_is": {"the electron's": "HSE06, DD-r²SCAN, HISS and r²SCAN"}, "the_electron's_capture_is": {"inverted": "HSE06, DD-r²SCAN, HISS and r²SCAN"}, "the_hole's_capture_is": {"inverted": "HSE06, DD-r²SCAN, HISS and r²SCAN"}, "range_of_λ_among_the_hybrids_as_percent_of_its_mean": 8}, "atoms_in_HSE06": {"orbital_that_takes_the_carrier": "By Löwdin's projections at x = 0.5 and one k-point, which can make like atoms differ, it has 55% on Pt1 (mostly d), 10% on O1 (mostly p), 10% on O2 (mostly p), 10% on O3 (mostly p) and 10% on O4 (mostly p), and 0% on the half of the atoms that is furthest from the defect.", "bonds_and_near_distances_that_change_most_Å_from_0_to_-1": ["O3–Pt1 2.026 → 2.222", "O4–Pt1 2.029 → 2.222", "O1–Pt1 1.997 → 2.093", "O2–Pt1 1.998 → 2.093", "O4–Al1 2.044 → 1.954", "Al1–O3 2.037 → 1.954"], "columns": "atom | place at x = 0, in Å from the defect's middle | move to x = 1, in Å | moments at x = 0 and 1, in μB | Bader charges likewise", "nearest_atoms": ["Pt1 | 0.00 0.00 0.00 | -0.01 -0.01 0.11 | 0.60 1.34 | 1.32 0.94", "O1 | 1.77 -0.12 0.92 | 0.14 -0.02 0.02 | 0.01 0.09 | -1.50 -1.58", "O2 | -0.79 1.59 0.92 | -0.06 0.13 0.02 | 0.01 0.09 | -1.50 -1.58", "O3 | 0.79 -1.29 -1.34 | 0.04 -0.05 -0.11 | 0.02 0.10 | -1.50 -1.61", "O4 | -1.53 -0.03 -1.33 | -0.06 -0.03 -0.12 | 0.02 0.10 | -1.50 -1.61", "O5 | -1.08 -1.59 0.94 | -0.01 -0.01 0.00 | 0.14 0.09 | -1.57 -1.58", "O6 | 0.74 1.42 -1.50 | 0.00 -0.03 0.05 | 0.15 0.10 | -1.57 -1.61", "Al1 | 0.01 0.03 -2.68 | -0.02 -0.04 0.08 | 0.00 0.01 | 2.59 2.59"]}, "curves_in_HSE06": {"columns": "x | Q in u½Å | the cell's energy in eV above its own minimum, of Pt_Al(0) | of Pt_Al(-1). Brackets mark a point that the curve leaves out, as one charge's electrons are changing their state there or before it, and a dash one that wasn't obtained.", "points": ["-1.22 | -2.72 | 2.623 | –", "-0.92 | -2.05 | 1.420 | (5.222)", "-0.63 | -1.39 | 0.619 | 3.748", "-0.32 | -0.71 | 0.156 | 2.405", "0.00 | 0.00 | 0.000 | 1.331", "0.25 | 0.55 | 0.086 | 0.730", "0.50 | 1.11 | 0.332 | 0.316", "0.75 | 1.66 | 0.719 | 0.077", "1.00 | 2.22 | 1.234 | 0.000", "1.33 | 2.96 | (1.809) | 0.131", "1.72 | 3.82 | – | 0.587", "2.13 | 4.72 | – | 1.386", "2.56 | 5.69 | – | 2.585"]}, "host_crystal": {"primitive_cell_Å": ["-4.7596 0.0000 0.0000", "2.3798 -4.1219 0.0000", "-2.3798 1.3740 4.3321"], "supercell_matrix": [[-2, -3, -1], [0, 2, -1], [3, 0, -1]], "nearest_image_Å": 12.7, "means_over_directions_in_r²SCAN": {"optical_permittivity": 3.1, "static_permittivity": 10.1, "mean_longitudinal_optical_phonon_meV": 108}, "masses_of_one_band_and_valley_in_HSE06": {"electron": {"density_of_states": 0.38, "harmonic_mean": 0.38}, "hole": {"density_of_states": 2.1, "harmonic_mean": 0.9}}}, "run_times": ["HSE06 relaxation and search for lower electronic states in our DFT code, 3 runs (190 atoms): 20 to 28 s each on one H100.", "HSE06 in our DFT code: both charges' relaxations, the points of both curves, and the searches for lower electronic states (190 atoms): 194 s on one H100.", "HSE06 relaxation of the perfect supercell, and band edges in the primitive cell, in our DFT code (190 atoms): 22 s on one H200.", "HSE06 electron–phonon couplings with the band edges in our DFT code (190 atoms): 133 s on one H100.", "DD-r²SCAN in our DFT code: both charges' relaxations, the points of both curves, and the searches for lower electronic states (190 atoms): 293 s on one H100.", "DD-r²SCAN relaxation of the perfect supercell, and band edges in the primitive cell, in our DFT code (190 atoms): 15 s on one H100.", "HISS in our DFT code: both charges' relaxations, the points of both curves, and the searches for lower electronic states (190 atoms): 236 s on one H100.", "HISS relaxation of the perfect supercell, and band edges in the primitive cell, in our DFT code (190 atoms): 28 s on one H200.", "r²SCAN in our DFT code: both charges' relaxations, the points of both curves, and the searches for lower electronic states (190 atoms): 944 s on 32 vCPUs (AMD EPYC 9755).", "r²SCAN relaxation of the perfect supercell, and band edges in the primitive cell, in our DFT code (190 atoms): 20 s on 32 vCPUs (Intel Xeon)."]}